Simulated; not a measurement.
{"formula": "La2O3", "space_group": "P-3m1", "property": "dielectric response", "method": {"name": "r²SCAN perturbation theory, at 0 K", "program": "dft", "known_error": "In our tests against measurements, in r²SCAN, electronic permittivities of main-group and closed-shell compounds were typically 4% too high (65 crystals), and static ones from 20 to 40 were 16% off (20, mostly measured at room temperature)."}, "notes": ["The indices and the reflectance, at normal incidence, hold well below the gap and above the vibrations, and the polarisability is by Clausius and Mossotti's relation. A single permittivity is a mean over directions, and the single index and the reflectance follow from the mean electronic permittivity. The principal indices are listed lowest first, and the birefringence is their spread.", "Tensors have x along a and y in the plane of a and b, and a Born tensor is that of the atom at its site's listed position, with a row for each direction of the field. An element's sites are numbered in the structure's order.", "The listed frequencies are harmonic, at Γ and transverse, with each degenerate set given once. Stability away from Γ wasn't calculated.", "The remaining notes are on the crystal's structure and ground state.", "The gap in r²SCAN is typically 20 to 30% too narrow, by our tests."], "structure": {"cell": {"a": 3.935, "c": 6.126}, "sites": [["La", "2d", "1/3", "2/3", 0.2461], ["O", "1a", 0, 0, 0], ["O", "2d", "1/3", "2/3", 0.6461]], "relaxed_in": "r²SCAN", "starting_structure": "a calculated one from the Materials Project"}, "values": {"static_permittivity": 26.1, "electronic_permittivity": 4.45, "ionic_permittivity": 21.7, "refractive_index": 2.11, "principal_refractive_indices": [2.091, 2.118, 2.118], "birefringence": 0.027, "reflectance_below_the_gap": 0.127, "electronic_polarisability_Å3_per_formula_unit": 10.5, "static_permittivity_tensor": [[25.9, 0, 0], [0, 25.9, 0], [0, 0, 26.6]], "electronic_permittivity_tensor": [[4.49, 0, 0], [0, 4.49, 0], [0, 0, 4.37]], "born_charges_e": [{"site": "La", "mean": 4.08, "tensor": [[4.21, 0, 0], [0, 4.21, 0], [0, 0, 3.81]]}, {"site": "O1", "mean": -2.65, "tensor": [[-2.69, 0, 0], [0, -2.69, 0], [0, 0, -2.57]]}, {"site": "O2", "mean": -2.75, "tensor": [[-2.86, 0, 0], [0, -2.86, 0], [0, 0, -2.53]]}], "infrared_active_frequencies_cm-1": [186, 190, 358, 441], "permittivity_that_each_adds": [12.1, 7.32, 2.12, 0.1], "other_optical_frequencies_cm-1": [102, 189, 391, 392], "highest_polar_longitudinal_frequency_cm-1": 558}, "measured": ["The measured static permittivity is about 27, by electrical measurements, on a film (Scarel et al., Applied Physics Letters, 2007).", "A static permittivity can change greatly with temperature where a phonon is soft.", "Measured: electronic permittivity 4 (from refractive index squared).", "Measured: electronic permittivity 4 (refractive index squared).", "Measured: highest zone-centre phonon 408 cm⁻¹ (single crystal, Raman spectroscopy).", "Measured: refractive index 2.03 (at 589 nm, only one index listed).", "Measured: static permittivity 30 (approximate).", "Measured: static permittivity 30 (hexagonal)."], "ground_state": {"method": "r²SCAN", "program": "dft", "energy_above_hull_meV_per_atom": 0, "magnetic_order": "none"}, "notes_on_the_results": {"notes": ["Of the 21.7 that the ions add to the mean permittivity, 12.1 comes from the vibration at 186 cm⁻¹ (kinetic energy 91% O), 7.32 from that at 190 cm⁻¹ (86% O and 14% La) and 2.12 from that at 358 cm⁻¹ (95% O). The polar vibrations' mean frequency, weighted by what each adds and taken over inverse squares, is 195 cm⁻¹.", "The lowest optical vibration's kinetic energy is 98% La, and the highest one's 99% O.", "The structure's symmetry forbids piezoelectricity."]}, "run_times": {"this_property": ["r²SCAN DFPT Γ-point phonons, permittivity and Born charges with their ground state (5 atoms, 144 k-points): 1.7 min on 4 vCPUs (AMD EPYC)."]}}